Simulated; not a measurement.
{"fragment": "HCN", "formula": "CHN", "covered_by": "Si*, 12 in the cell, or 7.9 a nm²", "face": "TaSi₂(10-12)", "about": "Part of a network of reactions for the thermal atomic layer deposition of TaSi2 on itself. The slab was cut from the crystal at rev-vdW-DF2's lattice (a = 4.800, c = 6.586 Å), and is 7.6 Å thick, with its lowest 52% of atoms held and Si outermost. In rev-vdW-DF2 it had the lowest surface energy of 24 endings of 6 low-index faces that aren't polar, each in its smallest cell, at chemical potentials midway between those of the film's equilibria with its two neighbouring solids. In rev-vdW-DF2's tests of this slab with Cl, CO and an adatom, a finer k-mesh than the energies' moved an energy of adsorption by up to 0.009 eV (0.6%), a wider cell (where the site was the same) by 0.01 eV (0.7%), and more held layers by 0.06 eV (3.8%), where the percentages are of those energies' mean size.", "method": "Plane-wave PAW DFT in our DFT code. rev-vdW-DF2 made the structures and vibrations, from starts that learned potentials proposed, and r²SCAN+rVV10, optB88-vdW and RPBE are single points on those structures. optB88-vdW is close kin to rev-vdW-DF2, so their agreement shows little. RPBE has no dispersion, so it binds large fragments too weakly, to the slab and to each other. A star marks what is adsorbed. Energies are electronic, with no zero-point energy unless they say so. PET-MAD ran with D3 dispersion. The slab is Ta27Si60, with its lowest 45 atoms held, in a cell of 1.53 nm² by 25 Å, with a dipole correction. Its k-mesh is 2×2 shifted for structures and 3×3 shifted for energies, which are extrapolated from a Gaussian smearing of 0.2 eV. Each energy had a search for lower electronic states. rev-vdW-DF2's also tested for a magnet, and the other methods have spin only where it found one. In a bond or a structure the slab's atoms are marked (s) and the layer's (l), and z is from the slab's highest atom under the layer alone. Atoms count as bonded within 1.22 times the sum of their covalent radii plus 0.1 Å, and hollows of different stacking aren't told apart. Wavenumbers are with the slab held still, so by the reduced mass the stretch of a bond to one of its atoms is too low, by up to about half where that atom is much the lighter. The layer is held still too, so the stretch of a heavy atom's bond to one of its light atoms can be several times too low. The layer serves as the surface. Its atoms stay near their places in the lowest arrangement found in which all touch the slab, and none of the slab's moves by over about 1.8 Å. Each energy is taken against that layer alone. Whatever the equation names is added to the whole layer. Whether such a layer would form, or last at a process's temperature, isn't tested here.", "the_layer_alone_in_rev-vdW-DF2": {"copies_by_their_bonds": {"Si to 2 Si and 2 Ta": 6, "Si to 2 Si and 1 Ta": 3, "Si to 3 Si and 1 Ta": 3}, "contacts_of_bonding_length_between_copies": {"Si–Si": 12}}, "known_errors": ["Against 9 binding energies of H, O and small molecules on Ru, Rh and Ir, derived from measurements, the mean absolute error was 0.33 eV (29% of the mean size) in rev-vdW-DF2, 0.49 (43%) in r²SCAN+rVV10, 0.33 (29%) in optB88-vdW and 0.29 (25%) in RPBE. In rev-vdW-DF2, all of them were too strong. RPBE's error is mostly that of NH₃ and two alkanes, which it binds too weakly or not at all. In rev-vdW-DF2, 7 differences between them of over 0.2 eV (0.61 on average) were 25% off, and 100% had the right sign. So rev-vdW-DF2 missed our pass mark (0.2 eV and 25%, with differences under 50% off and 85% right in sign). Trends between faces are barely tested. No measured case had a halogen, a precursor or a large ligand, or was on Mo or a compound.", "That check is of clean faces. Among spectators only two values were checked, water's binding among O on Ru and CO's barrier to burning among O on Rh (with 0.44 of a layer, against the measured 0.5), and the mean absolute error was 0.18 eV (20% of the mean size) in rev-vdW-DF2, 0.33 (37%) in r²SCAN+rVV10, 0.18 (21%) in optB88-vdW and 0.27 (30%) in RPBE. These are too few for a pass.", "A lower arrangement may exist. A fragment that is no step's reactant has seldom had such a start.", "Of 161 random states and tops on covered faces, a search twice as long from another seed found one lower by over 0.1 eV for 29 (18%), by 1.12 eV at most, and only a higher one for 25. It found one for 1 of the 2 that had none.", "In 14 random cases with no spin in the narrower cells, VASP's r²SCAN+rVV10 gave the saddles' heights over their two ends within 0.008 eV of this program's on average (1.0% of their mean size), and 0.04 eV at worst."], "search": "The learned potential PET-MAD relaxed 40 starts, and then 16 changes to the lowest. Another learned potential relaxed the lowest again, with more starts. DFT relaxed 5 of the proposed structures.", "reaction": "HCN(g) → HCN*", "its_energy_eV": {"covered": {"rev-vdW-DF2": -1.53, "r²SCAN+rVV10": -1.69, "optB88-vdW": -1.47, "RPBE": -0.77, "range": "0.92 eV, 67% of their mean size (0.22 eV without RPBE)", "signs": "agree"}, "clean": {"rev-vdW-DF2": -2.08, "r²SCAN+rVV10": -2.22, "optB88-vdW": -2.03, "RPBE": -1.25}}, "rise_from_the_clean_face_eV": {"rev-vdW-DF2": 0.55, "r²SCAN+rVV10": 0.53, "optB88-vdW": 0.56, "RPBE": 0.48, "range": "0.08 eV, 15% of their mean size (0.03 eV without RPBE)", "signs": "agree"}, "in_rev-vdW-DF2": {"bonded": "C to 1 Si and 1 Ta; N to 1 Si and 1 Ta", "bonded_on_the_clean_face": "C to 1 Si and 1 Ta; N to 2 Si and 1 Ta", "bonds_to_the_slab_Å": {"C1–Si(l)": [1.9], "C1–Ta(s)": [2.36], "N3–Si(s)": [1.77], "N3–Ta(s)": [2.4]}, "own_bonds_Å": {"C1–H2": 1.1, "C1–N3": 1.33}, "bader_charge_e": -1.7, "bader_charges_e": {"C1": -0.28, "H2": 0.07, "N3": -1.5}, "work_function_eV": {"the_layer_alone": 4.83, "with_it": 4.75}, "wavenumbers_cm-1": "267 366 409 502 587 730 1140 1279 2984", "structure_Å": "C1 0.00 0.00 1.53; H2 -0.01 -0.80 2.29; N3 1.14 0.56 1.14; Ta(s) 0.15 -0.48 -0.78; Si(l) -1.59 0.85 0.93; Si(s) 1.18 1.91 0.01"}, "run_times": ["a search for a fragment's layers with the learned potential PET-MAD (120 atoms): 3,167 s on 16 vCPUs (AMD EPYC).", "anneals by molecular dynamics, and relaxations with a learned potential, and not DFT (99 atoms): 112 s on one shared H100.", "relaxations with a learned potential, and not DFT, 2 runs (99 to 102 atoms): 1 to 15 s each on one shared H100.", "rev-vdW-DF2 relaxation of a slab in our DFT code, 10 runs (99 to 102 atoms): 76 to 296 s each on 16 vCPUs (AMD EPYC, Intel Xeon).", "rev-vdW-DF2 single point on a slab in our DFT code, with a search for lower electronic states, 4 runs (99 to 102 atoms): 78 to 474 s each on 16 vCPUs (AMD EPYC, Intel Xeon).", "a search for a fragment's poses with the learned potential PET-MAD (102 atoms): 308 s on 16 vCPUs (Intel Xeon).", "r²SCAN+rVV10 single point on a slab in our DFT code, with a search for lower electronic states, 2 runs (99 to 102 atoms): 214 to 551 s each on 16 vCPUs (AMD EPYC, Intel Xeon).", "optB88-vdW single point on a slab in our DFT code, with a search for lower electronic states, 2 runs (99 to 102 atoms): 99 to 121 s each on 16 vCPUs (AMD EPYC).", "RPBE single point on a slab in our DFT code, with a search for lower electronic states, 2 runs (99 to 102 atoms): 75 to 126 s each on 16 vCPUs (Intel Xeon).", "rev-vdW-DF2 force constants of an adsorbate by finite differences in our DFT code (102 atoms): 1,246 s on 16 vCPUs (Intel Xeon)."]}